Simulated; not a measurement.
{"fragment": "COOH", "formula": "CHO2", "covered_by": "C6H6*, 2 in the cell, or 1.2 a nm²", "abbreviations": {"C6H6": "benzene, C6H6"}, "face": "Mo(321)", "about": "Part of a network of reactions for the thermal atomic layer deposition of Mo on itself. The slab was cut from the crystal at rev-vdW-DF2's lattice (a = 3.149 Å), and is 8.2 Å thick, with its lowest 45% of atoms held. It has narrow (110) terraces, between close-packed steps. In rev-vdW-DF2's tests of this slab with Cl, CO and an adatom, a finer k-mesh than the energies' moved an energy of adsorption by up to 0.02 eV (0.9%), a wider cell (where the site was the same) by 0.010 eV (0.5%), and more held layers by 0.007 eV (0.4%), where the percentages are of those energies' mean size.", "method": "Plane-wave PAW DFT in our DFT code. rev-vdW-DF2 made the structures and vibrations, from starts that learned potentials proposed, and r²SCAN+rVV10, optB88-vdW and RPBE are single points on those structures. optB88-vdW is close kin to rev-vdW-DF2, so their agreement shows little. RPBE has no dispersion, so it binds large fragments too weakly, to the slab and to each other. A star marks what is adsorbed. Energies are electronic, with no zero-point energy unless they say so. PET-MAD ran with D3 dispersion. The slab is Mo99, with its lowest 45 atoms held, in a cell of 1.67 nm² by 25 Å, with a dipole correction. Its k-mesh is 2×2 shifted for structures and 2×2 shifted for energies, which are extrapolated from a Gaussian smearing of 0.2 eV. Each energy had a search for lower electronic states. rev-vdW-DF2's also tested for a magnet, and the other methods have spin only where it found one. In a bond or a structure the slab's atoms are marked (s) and the layer's (l), and z is from the slab's highest atom under the layer alone. Atoms count as bonded within 1.22 times the sum of their covalent radii plus 0.1 Å, and hollows of different stacking aren't told apart. Wavenumbers are with the slab held still, so by the reduced mass the stretch of a bond to one of its atoms is too low, by up to about half where that atom is much the lighter. The layer is held still too, so the stretch of a heavy atom's bond to one of its light atoms can be several times too low. The layer's copies are spectators, and whatever the equation names is added to them. Every structure has that same count, which stay whole on the slab but are arranged anew, and its energy is taken against the layer alone, as its own search arranged it, which needn't be the lowest way. What is added can squeeze the spectators into the rest of a small cell, which can cost more than on a wide face at this coverage. Only a metal atom that is added, bare or in a complex, may bond to spectators, and not if one of its ligands is their like. Any other bond to one counts as another species, and so as another step. Whether such a layer would form, or last at a process's temperature, isn't tested here.", "the_layer_alone_in_rev-vdW-DF2": {"copies_by_their_bonds": {"C to 1 Mo (×2); C to 2 Mo (×4)": 2}}, "known_errors": ["Against 9 binding energies of H, O and small molecules on Ru, Rh and Ir, derived from measurements, the mean absolute error was 0.33 eV (29% of the mean size) in rev-vdW-DF2, 0.49 (43%) in r²SCAN+rVV10, 0.33 (29%) in optB88-vdW and 0.29 (25%) in RPBE. In rev-vdW-DF2, all of them were too strong. RPBE's error is mostly that of NH₃ and two alkanes, which it binds too weakly or not at all. In rev-vdW-DF2, 7 differences between them of over 0.2 eV (0.61 on average) were 25% off, and 100% had the right sign. So rev-vdW-DF2 missed our pass mark (0.2 eV and 25%, with differences under 50% off and 85% right in sign). Trends between faces are barely tested. No measured case had a halogen, a precursor or a large ligand, or was on Mo or a compound.", "That check is of clean faces. Among spectators only two values were checked, water's binding among O on Ru and CO's barrier to burning among O on Rh (with 0.44 of a layer, against the measured 0.5), and the mean absolute error was 0.18 eV (20% of the mean size) in rev-vdW-DF2, 0.33 (37%) in r²SCAN+rVV10, 0.18 (21%) in optB88-vdW and 0.27 (30%) in RPBE. These are too few for a pass.", "A lower arrangement may exist. A fragment that is no step's reactant has seldom had such a start.", "Of 161 random states and tops on covered faces, a search twice as long from another seed found one lower by over 0.1 eV for 29 (18%), by 1.12 eV at most, and only a higher one for 25. It found one for 1 of the 2 that had none.", "In 14 random cases with no spin in the narrower cells, VASP's r²SCAN+rVV10 gave the saddles' heights over their two ends within 0.008 eV of this program's on average (1.0% of their mean size), and 0.04 eV at worst."], "search": "The learned potential PET-MAD relaxed 65 starts, and then 64 changes to the lowest. Some were set aside, as it broke up (4 starts); it bonded to a spectator (3 starts); a spectator broke up (1 start). Another learned potential relaxed the lowest again. DFT relaxed 4 of the proposed structures.", "reaction": "2 H2O(g) + CH4(g) → COOH* + 3.5 H2(g)", "its_energy_eV": {"covered": {"rev-vdW-DF2": 0.34, "r²SCAN+rVV10": 0.41, "optB88-vdW": 0.26, "RPBE": 1.3, "range": "1.04 eV, 180% of their mean size (0.15 eV without RPBE)", "signs": "agree"}, "clean": {"rev-vdW-DF2": 0.37, "r²SCAN+rVV10": 0.41, "optB88-vdW": 0.31, "RPBE": 1.22}}, "rise_from_the_clean_face_eV": {"rev-vdW-DF2": -0.03, "r²SCAN+rVV10": -0.01, "optB88-vdW": -0.06, "RPBE": 0.08, "range": "0.14 eV, of values near zero (0.05 eV without RPBE)", "signs": "differ, but only by RPBE's"}, "in_rev-vdW-DF2": {"bonded": "O to 2 Mo; C to 3 Mo", "bonded_on_the_clean_face": "O to 2 Mo; C to 2 Mo", "bonds_to_the_slab_Å": {"O1–Mo(s)": [2.19, 2.2], "C2–Mo(s)": [2.12, 2.58, 2.68]}, "own_bonds_Å": {"O1–C2": 1.35, "C2–O3": 1.36, "O3–H4": 0.98}, "bader_charge_e": -0.92, "bader_charges_e": {"O1": -1.14, "C2": 0.75, "O3": -1.08, "H4": 0.56}, "work_function_eV": {"the_layer_alone": 3.82, "with_it": 3.94}, "wavenumbers_cm-1": "51 144 224 242 353 436 595 654 996 1125 1280 3495", "to_the_nearest_spectators_Å": ["C2–H(l) 2.72", "O3–H(l) 3.96"], "structure_Å": "O1 0.00 0.00 1.54; C2 0.68 -1.10 1.17; O3 1.31 -1.66 2.23; H4 1.79 -2.44 1.88; Mo(s) 0.99 1.15 -0.04; Mo(s) -1.52 -0.15 -0.03; Mo(s) 0.54 -1.85 -0.81; H(l) -1.51 -2.47 2.01; H(l) 4.46 0.73 2.05"}, "notes": ["Some of the clean face's values are from a cell of another width."], "run_times": ["a search for a fragment's layers with the learned potential PET-MAD (207 atoms): 6,317 s on 16 vCPUs (AMD EPYC).", "anneals by molecular dynamics, and relaxations with a learned potential, and not DFT (123 atoms): 147 s on one shared H100.", "relaxations with a learned potential, and not DFT, 2 runs (123 to 127 atoms): 2 s each on one shared H100.", "rev-vdW-DF2 relaxation of a slab in our DFT code, 8 runs (123 to 127 atoms): 201 to 827 s each on 16 vCPUs (AMD EPYC, Intel Xeon).", "rev-vdW-DF2 single point on a slab in our DFT code, with a search for lower electronic states, 5 runs (123 to 127 atoms): 87 to 1,463 s each on 16 vCPUs (AMD EPYC, Intel Xeon).", "a search for a fragment's poses with the learned potential PET-MAD (103 atoms): 592 s on 16 vCPUs (AMD EPYC).", "a search for a fragment's poses among spectators with the learned potential PET-MAD (127 atoms): 751 s on 16 vCPUs (AMD EPYC).", "r²SCAN+rVV10 single point on a slab in our DFT code, with a search for lower electronic states, 2 runs (123 to 127 atoms): 324 to 342 s each on 16 vCPUs (AMD EPYC, Intel Xeon).", "optB88-vdW single point on a slab in our DFT code, with a search for lower electronic states, 2 runs (123 to 127 atoms): 76 to 144 s each on 16 vCPUs (AMD EPYC, Intel Xeon).", "RPBE single point on a slab in our DFT code, with a search for lower electronic states, 2 runs (123 to 127 atoms): 43 to 55 s each on 16 vCPUs (AMD EPYC).", "rev-vdW-DF2 force constants of an adsorbate by finite differences in our DFT code (127 atoms): 855 s on 16 vCPUs (AMD EPYC)."]}